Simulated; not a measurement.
{"formula": "LaIr4Ge2", "space_group": "P4_2/mnm", "property": "Bader charges", "method": {"name": "r²SCAN, with Bader's analysis of the density", "program": "our DFT code", "known_error": "In our tests on over 100 crystals, our DFT code's and VASP's mean charges of an element differed by 0.01 e in the median, and by about 0.3 e at most, in perchlorates, where our DFT code's match a calculation with all the electrons."}, "notes": ["A Bader charge is not an oxidation state: in a salt it's usually smaller, and in an alloy it also counts how the atoms share the space.", "Our own script averages the atoms' charges, and gives any maximum of the density on a bond between two like atoms of a non-metal or metalloid to those atoms.", "Electrons between the atoms, as in an electride, count as an atom's unless the density has a maximum there.", "The values leave out spin–orbit coupling."], "values": {"mean_charges_e": {"La": 1.61, "Ir": -0.54, "Ge": 0.26}, "mean_basin_volumes_Å3": {"La": 19.6, "Ir": 18.1, "Ge": 13.6}}, "structure": {"cell": {"a": 7.795, "c": 3.927}, "sites": [["La", "2a", 0, 0, 0], ["Ir", "8i", 0.1544, 0.577, 0], ["Ge", "4f", 0.2734, 0.2734, 0]], "relaxed_in": "r²SCAN", "starting_structure": "a calculated one from the Alexandria database"}, "ground_state": {"method": "r²SCAN", "program": "our DFT code", "energy_above_hull_meV_per_atom": 40, "magnetic_order": "none"}, "run_times": {"this_property": ["Our DFT code, r²SCAN single point with Bader charges (14 atoms, 400 k-points): 1.8 min on 4 vCPUs (Intel Xeon)."]}}